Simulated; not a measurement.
{"formula": "La2CrO2Se2", "space_group": "P-1", "property": "band gap", "method": {"name": "HSE06, without phonons or spin–orbit coupling", "program": "dft", "known_error": "In our tests on 44 magnetic insulators of 3d metals, HSE06 missed the measured gap, mostly an edge of absorption, by 0.7 eV on average, and was usually too wide."}, "notes": ["Whether the gap is direct is judged in the zone of the magnetic cell, which is twice as large as the crystal's primitive cell and folds its bands.", "The remaining notes are on the crystal's structure and ground state.", "r²SCAN can choose the wrong magnetic order, or give one to a crystal that really has none.", "r²SCAN puts the magnetic metals Cr, Fe and Co too low in energy beside many of their compounds, so this crystal's energy above the hull may be too high."], "caution": "The crystal's structure or ground state is in some doubt; see the notes after the results.", "values": {"band_gap_eV": 2.08, "gap_type": "indirect", "least_direct_gap_eV": 2.14}, "structure": {"cell": {"a": 3.992, "b": 6.1, "c": 6.68, "alpha": 68.43, "beta": 74.63, "gamma": 71.09}, "sites": [["La", "2i", 0.2061, 0.3548, 0.2552], ["Cr", "1a", 0, 0, 0], ["O", "2i", 0.1905, 0.691, 0.9206], ["Se", "2i", 0.4042, 0.7988, 0.3146]], "relaxed_in": "r²SCAN", "starting_structure": "a calculated one from the Open Quantum Materials Database"}, "ground_state": {"method": "r²SCAN", "program": "dft", "energy_above_hull_meV_per_atom": 7, "band_gap_eV": 0.94, "magnetic_order": "antiferromagnetic"}, "notes_on_the_results": {"notes": ["The remaining notes are on the crystal's structure and ground state.", "The crystal's relaxation began in space group C2/m with 7 atoms in the primitive cell, and didn't keep that symmetry.", "The pattern of the opposed spins is in doubt, since the order that was lowest in rougher runs seems to lack a change of structure by which the ground state gained."]}, "run_times": {"this_property": ["HSE06 single point with band energies (14 atoms, 36 k-points, bands at 7 k-points, spin-polarised): 49 s on 16 vCPUs (AMD EPYC)."]}}